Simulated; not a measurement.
{"formula": "Lu2Ti2O7", "space_group": "Fd-3m", "property": "a calculation that gave no result", "of": {"calculation": "a search for hops in a learned potential", "settings": {"ion": "O", "by": "interstitial"}}, "method": {"name": "a search for hops in a learned potential, for the crystal as relaxed in r²SCAN", "program": "UPET 0.3.1, and the DFT code"}, "notes": ["The remaining notes are on the crystal's structure and ground state.", "A real form can lie above another if it is made at high pressure or temperature. DFT can also misrank two forms, as r²SCAN puts rutile above anatase, and hcp Co above bcc.", "In a wide-gap oxide of Ti, V, Nb, Ta, Mo or W, the gap in r²SCAN is typically 0 to 15% below the measured edge of absorption, by our tests."], "structure": {"origin_choice": 2, "cell": {"a": 9.999}, "sites": [["Lu", "16c", 0, 0, 0], ["Ti", "16d", 0.5, 0.5, 0.5], ["O", "8a", 0.125, 0.125, 0.125], ["O", "48f", 0.4179, 0.125, 0.125]], "relaxed_in": "r²SCAN", "starting_structure": "a calculated one from the Materials Project"}, "ground_state": {"method": "r²SCAN", "program": "dft", "energy_above_hull_meV_per_atom": 19, "magnetic_order": "none"}, "notes_on_the_results": {"notes": ["No barrier is given for interstitial O, since the search in the learned potential failed to reach the saddle of a hop that may decide the barrier, and a second search, in PET-OMat, gave no sound path either. So DFT had no sound path to calculate. The search ran in the learned potential PET-MAD, in a supercell of 88 atoms that repeats every 10.0 Å, with the crystal's lattice held. The interstitial's forms were then relaxed again in a cell of 176 atoms (14.1 Å), whose energies are given. The potential has no notion of charge. The interstitial can rest in several forms. Form A is at (0.15, 0.15, 0.34), with 1 O at 1.44 Å. Form B, which is 0.69 eV higher, is at (0.03, 0.17, 0.08), with 3 Lu at 2.16 to 2.31 Å and 1 O at 1.45 Å. Halfway along, and roughly relaxed by the potential in the smaller cell, one hop whose saddle wasn't reached lies at 0.25 eV. The search broke down there, so that is no result. Its band had its highest image at 36.12 eV when given up, which is no result either. The search was then repeated with PET-OMat as the potential. Halfway along, and roughly relaxed by the potential in the smaller cell, one hop whose saddle wasn't reached lies at 0.76 eV. The search broke down there, so that is no result. Every barrier, place, length and energy here, but the perfect crystal's, comes from structures that the learned potential relaxed and DFT didn't. Fixed settings of the search for hops, unless a run says otherwise: BFGS relaxes the defect's forms to 0.015 eV/Å or for 150 steps, whichever comes first. Each hop is first relaxed halfway along, in up to 5 of the roomiest ways past the atoms in between. Only hops that may bear on a barrier, and a few more, get a band, by one of those ways. Another way gets one only if its middle lies below that band's top, so a lower way can be missed. A band starts with 5 to 9 images between its ends, and has springs of 1 eV/Å² and the improved tangent. FIRE moves it to 0.3 eV/Å or for 25 steps, and then, with its top image climbing and looser limits for the others, to 0.04 eV/Å or for 80 steps. A band that passes a resting place is split there. A top image that hasn't settled is then moved on its own, by BFGS. A hop is given up if its ends relax to other places, if over 0.12 eV/Å is left on its top image, or if an atom jumps over 2.2 Å between images. In a larger cell BFGS relaxes each form and saddle to 0.01 eV/Å or for 110 steps, with a saddle kept from moving along its band. Any band still running 120 minutes into the search is stopped, and so is any relaxation at 180 minutes. Within one search, any second potential only recalculates the energies, with no atom moved, and its figures aren't given here.", "The remaining notes are on the crystal's structure and ground state.", "The crystal lies 19 meV per atom above another structure of this formula, one built by analogy with a form of Tb₂Ti₂O₇, in space group P2_1."]}, "run_times": {"this_calculation": ["The learned potential PET-MAD, relaxations and nudged elastic bands for an interstitial's hops, then single points of the smaller cell in PET-OMat (89 atoms, at least 1 path, minima and saddles relaxed again with 177 atoms): 53 min on 16 vCPUs (AMD EPYC).", "The learned potential PET-OMat, relaxations and nudged elastic bands for an interstitial's hops, then single points of the smaller cell in PET-MAD (89 atoms, minima and saddles relaxed again with 177 atoms): 52 min on 16 vCPUs (AMD EPYC).", "Together these used 28 vCPU-hours."]}}